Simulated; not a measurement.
{"formula": "C34H32Cl4CuN6O2", "space_group": "P-1", "property": "relaxed structure and formation energy", "method": {"name": "r²SCAN+rVV10", "program": "dft", "known_error": "On molecular and organic crystals with hydrogen in our tests, none with a Hubbard U, it put 14 formation energies 0.1 eV per atom below their measured enthalpies, and made volumes 5% too small, on average. Its competing phases and elements may have used any of our builds. Put on one zero, their energies agreed within 0.13 meV per atom in nine of ten, but about one magnetic run in fifty ended in another state."}, "notes": ["The hull is built from a list of measured and predicted phases of these elements, in the same method. Most of those were relaxed by a learned potential and then loosely by DFT, which in a few left the potential's cell as it was.", "In our tests the cohesive energies of 22 transition metals missed by 0.4 eV per atom on average, and a compound carries its elements' errors in proportion.", "The formation energy leaves out zero-point energy, which matters with so much hydrogen.", "The cohesive energy is relative to free atoms, and not to free molecules.", "An organic compound can lie far above the hull and still keep, since its bonds change only over high barriers.", "The groups are judged by their atoms' distances, and leave out bonds to metals.", "A label such as N1 counts that element's sites, in the structure's order.", "The formation energy is relative to N₂ molecules, H₂ molecules, fcc Cu, graphite, O₂ molecules and Cl₂ molecules.", "Our list of phases has no other structure of this formula, so none was compared.", "r²SCAN binds monovalent Cu in halides too weakly against divalent Cu and the metal, by 0.3 to 0.5 eV for each Cu atom in our tests against measurement. So it makes the real CuCl, CuBr and CuI unstable, and halides with less Cu too stable.", "Without a U, the gap in r²SCAN+rVV10 of a compound with moments on an open d shell can be several times too narrow.", "r²SCAN+rVV10 can choose the wrong magnetic order, or give one to a crystal that really has none."], "caution": "Some of these results are doubtful; see the notes after them.", "values": {"formation_energy_eV_per_atom": -0.074, "energy_above_hull_meV_per_atom": 284, "cohesive_energy_eV_per_atom": 4.89, "band_gap_eV": 1.48, "gap_is_direct": false, "least_direct_gap_eV": 2.11, "density_g_per_cm3": 1.57, "volume_Å3_per_atom": 10.22, "magnetic_order": "ferromagnetic", "kind_of_order_is_decided_in_this_method": false, "net_moment_μB_per_formula_unit": 1.0, "covalent_groups_of_non_metals_per_formula_unit": {"C17H16ClN3O": 2}, "dimensions_of_bonding": 0, "is_polar": false, "nearest_neighbours_Å": {"H–C": 1.08, "N–N": 1.31, "N–C": 1.35, "C–C": 1.37, "C–O": 1.42, "C–Cl": 1.74, "N–Cu": 1.98, "Cu–Cl": 2.26}, "neighbours": {"N1": "1 N at 1.31 Å, 1 C at 1.36 Å (N–N–C 111°) and 1 Cu at 1.98 Å", "N2": "2 N at 1.31 and 1.33 Å (106° apart)", "N3": "1 N at 1.33 Å and 2 C at 1.35 and 1.45 Å", "H1, H2, H3, H4, H5, H6, H7, H8, H9, H10, H11, H12, H13, H14, H15 and H16": "1 C at 1.08 to 1.10 Å", "Cu": "2 N at 1.98 Å (180° apart) and 2 Cl at 2.26 Å [CuN₂Cl₂ square]", "C1 and C7": "2 H at 1.10 Å (108° apart), 1 O at 1.42 Å and 1 C at 1.48 to 1.50 Å (O–C–C 108°)", "C2 and C15": "3 C at 1.39 to 1.51 Å", "C3": "2 C at 1.39 Å (121° apart) and 1 Cl at 1.74 Å", "C4, C6, C9, C11, C12, C13, C14, C16 and C17": "1 H at 1.08 to 1.09 Å and 2 C at 1.39 to 1.40 Å (C–C–C 119 to 121°)", "C5": "1 N at 1.36 Å and 2 C at 1.37 and 1.48 Å", "C8": "1 H at 1.08 Å, 1 N at 1.35 Å and 1 C at 1.37 Å (N–C–C 105°)", "C10": "2 H at 1.09 Å (108° apart), 1 N at 1.45 Å and 1 C at 1.51 Å (N–C–C 114°)", "O": "2 C at 1.42 Å (112° apart)", "Cl1": "1 C at 1.74 Å", "Cl2": "1 Cu at 2.26 Å"}, "lowest_mixture_of_other_formulas": [{"formula": "C", "share_of_atoms": 0.411}, {"formula": "NH4Cl", "space_group": "P-43m", "share_of_atoms": 0.304, "formation_energy_eV_per_atom": -0.706, "structure_is_from": "the Materials Project"}, {"formula": "NH3·H2O", "space_group": "Pbca", "share_of_atoms": 0.177, "formation_energy_eV_per_atom": -0.675}, {"formula": "CH4", "space_group": "I-43m", "share_of_atoms": 0.095, "formation_energy_eV_per_atom": -0.258, "structure_is_from": "the Materials Project"}, {"formula": "Cu", "share_of_atoms": 0.013}], "energy_above_that_mixture_meV_per_atom": 284}, "structure": {"cell": {"a": 7.148, "b": 8.18, "c": 14.511, "alpha": 98.41, "beta": 101.74, "gamma": 98.52}, "sites": [["N", "2i", 0.1286, 0.8064, 0.021], ["N", "2i", 0.1355, 0.746, 0.0999], ["N", "2i", 0.2204, 0.6126, 0.0899], ["H", "2i", 0.1103, 0.745, 0.6822], ["H", "2i", 0.0769, 0.2278, 0.7747], ["H", "2i", 0.1547, 0.9556, 0.7443], ["H", "2i", 0.128, 0.2513, 0.4604], ["H", "2i", 0.1632, 0.55, 0.2145], ["H", "2i", 0.2115, 0.0444, 0.1865], ["H", "2i", 0.2286, 0.3892, 0.1392], ["H", "2i", 0.253, 0.5254, 0.5759], ["H", "2i", 0.2868, 0.6598, 0.8261], ["H", "2i", 0.3283, 0.4783, 0.9813], ["H", "2i", 0.3361, 0.8762, 0.8797], ["H", "2i", 0.3325, 0.9028, 0.5629], ["H", "2i", 0.4145, 0.2732, 0.8654], ["H", "2i", 0.4081, 0.4239, 0.3315], ["H", "2i", 0.4607, 0.2201, 0.5361], ["H", "2i", 0.4612, 0.9934, 0.7386], ["Cu", "1a", 0, 0, 0], ["C", "2i", 0.0538, 0.8343, 0.7288], ["C", "2i", 0.1468, 0.1475, 0.3185], ["C", "2i", 0.1461, 0.3732, 0.6699], ["C", "2i", 0.1903, 0.3017, 0.7508], ["C", "2i", 0.2093, 0.7133, 0.9595], ["C", "2i", 0.2187, 0.1976, 0.417], ["C", "2i", 0.2311, 0.7581, 0.8665], ["C", "2i", 0.2663, 0.5854, 0.0038], ["C", "2i", 0.2645, 0.0801, 0.2632], ["C", "2i", 0.2631, 0.5236, 0.169], ["C", "2i", 0.2895, 0.4708, 0.6394], ["C", "2i", 0.3828, 0.3303, 0.8023], ["C", "2i", 0.406, 0.1805, 0.4595], ["C", "2i", 0.4504, 0.0612, 0.3055], ["C", "2i", 0.4714, 0.5699, 0.2257], ["C", "2i", 0.4803, 0.4985, 0.6918], ["C", "2i", 0.4778, 0.8882, 0.5962], ["O", "2i", 0.0459, 0.7779, 0.8162], ["Cl", "2i", 0.0948, 0.658, 0.3943], ["Cl", "2i", 0.2922, 0.156, 0.0051]], "relaxed_in": "r²SCAN+rVV10", "before_relaxation": {"source": "a measured one from the Crystallography Open Database", "space_group": "P-1", "cell": {"a": 7.233, "b": 8.366, "c": 15.016, "alpha": 97.3, "beta": 102.77, "gamma": 98.19}, "sites": [["N", "2i", 0.1321, 0.8091, 0.0208], ["N", "2i", 0.1427, 0.7493, 0.0983], ["N", "2i", 0.2229, 0.616, 0.0879], ["H", "2i", 0.0973, 0.7508, 0.6974], ["H", "2i", 0.0984, 0.2342, 0.7713], ["H", "2i", 0.1371, 0.935, 0.745], ["H", "2i", 0.1431, 0.2636, 0.4415], ["H", "2i", 0.1835, 0.548, 0.206], ["H", "2i", 0.2212, 0.0367, 0.2062], ["H", "2i", 0.2389, 0.4103, 0.1412], ["H", "2i", 0.2553, 0.5126, 0.5933], ["H", "2i", 0.2685, 0.6718, 0.8358], ["H", "2i", 0.314, 0.5038, 0.9807], ["H", "2i", 0.3178, 0.8585, 0.8795], ["H", "2i", 0.3645, 0.8947, 0.5605], ["H", "2i", 0.4151, 0.2819, 0.8578], ["H", "2i", 0.4294, 0.4377, 0.319], ["H", "2i", 0.4452, 0.2325, 0.5172], ["H", "2i", 0.476, 0.9951, 0.7159], ["Cu", "1a", 0, 0, 0], ["C", "2i", 0.0497, 0.8314, 0.7346], ["C", "2i", 0.1484, 0.1504, 0.3155], ["C", "2i", 0.1498, 0.3692, 0.6743], ["C", "2i", 0.1939, 0.2997, 0.7532], ["C", "2i", 0.2056, 0.7151, 0.9612], ["C", "2i", 0.2187, 0.2106, 0.4091], ["C", "2i", 0.2245, 0.7586, 0.8703], ["C", "2i", 0.2609, 0.5898, 0.0044], ["C", "2i", 0.2648, 0.0757, 0.2694], ["C", "2i", 0.267, 0.5267, 0.1651], ["C", "2i", 0.2875, 0.4667, 0.6467], ["C", "2i", 0.3834, 0.3294, 0.805], ["C", "2i", 0.3999, 0.1924, 0.4543], ["C", "2i", 0.447, 0.0575, 0.3159], ["C", "2i", 0.4747, 0.5716, 0.2206], ["C", "2i", 0.4759, 0.4962, 0.6994], ["C", "2i", 0.4869, 0.8833, 0.5918], ["O", "2i", 0.042, 0.7811, 0.8206], ["Cl", "2i", 0.0887, 0.6653, 0.3908], ["Cl", "2i", 0.2844, 0.155, 0.0051]]}}, "measured": ["Measured at an unlisted temperature: a = 7.233 Å, b = 8.366 Å, c = 15.016 Å, α = 97.30°, β = 102.77° and γ = 98.19° (Mendoza-Espinosa et al., Dalton transactions, 2014; COD 7029761). The relaxed volume is 6.6% smaller. In the measured cell, the relaxed fractional coordinates put every atom but H within 0.18 Å of its measured place, and every H within 0.38 Å. A measured place of H is often rough, above all where it was found with X-rays, which hardly see H and put it too near the atom that it is bonded to."], "notes_on_the_results": {"notes": ["DFT reaches this structure both by itself and after a learned potential has taken the relaxation's first steps. No distortion of lower symmetry was looked for, except any that an order of spins or orbitals brings, so the crystal may be unstable against one.", "Another state ties with parallel spins, which are shown by convention.", "Its volume ends 7% smaller than in the measured structure from which it began. The calculation leaves out thermal and zero-point expansion.", "The strongest bonds, judged by their lengths, form separate CuC₃₄O₂N₆H₃₂Cl₄ groups, and the shortest contact between those is H–H at 2.19 Å. Between atoms other than H it is C–O at 3.12 Å.", "The magnetic order is undecided, since the lowest states are too close to rank with confidence. The spins lie 7.1 Å or more apart and hardly couple, so they would be paramagnetic at all but the lowest temperatures.", "The gap depends on the order: in r²SCAN+rVV10 and on the same k-points, another state, with opposed spins and no net moment, has a gap that is 0.10 eV wider.", "The band gap runs from the top of the valence bands at the zone-boundary point k = (0.5, 0, 0) in the majority spin to the bottom of the conduction bands at the zone-boundary point k = (0, 0.5, −0.5) in the other. The least direct gap within one spin lies at the zone-boundary point k = (0, 0.5, −0.5). Here k is in the reciprocal axes of the conventional cell."]}, "run_times": {"relaxation_and_ground_state": ["The learned potential PET-MAD, first guess at the structure, which DFT may not use (79 atoms): 47 s on 4 vCPUs (Intel Xeon).", "r²SCAN+rVV10 single point, 16 runs: from 7 s (79 atoms, 12 k-points, light settings) to 30 s (158 atoms, 9 k-points, spin-polarised, light settings) on 16 vCPUs, summing to 5.0 min.", "r²SCAN+rVV10 relaxation, 5 runs (spin-polarised): from 36 s (79 atoms, 18 k-points, 2 steps) to 2.2 min (158 atoms, 32 k-points, 2 steps) on 16 vCPUs (Intel Xeon), summing to 7.6 min.", "r²SCAN+rVV10 single point with band energies, 2 runs (79 atoms, 64 k-points, spin-polarised): 85 s (bands at 30 k-points) and 2.6 min (bands at 61 k-points) on 16 vCPUs (Intel Xeon).", "Together these used 4.5 vCPU-hours."]}}